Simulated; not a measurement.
{"formula": "Ni3O2(BO3)", "space_group": "Pbam", "property": "electric field gradients and quadrupole couplings", "method": {"name": "r²SCAN+U (U = 2.4 eV on Ni)", "program": "our DFT code", "known_error": "In our tests on 74 crystals, none a known magnet or with a U, 83 quadrupole couplings lay typically 10% from the measured ones, but small ones can be far off, and in four salts with nearly degenerate d orbitals Fe's Mössbauer splittings were mostly 1.6 to 3 times too large."}, "notes": ["The gradients are for atoms at rest. Vzz is the tensor's principal value of largest size. A coupling is the size of eQVzz/h, for the isotope's tabulated quadrupole moment Q (Stone, IAEA, INDC(NDS)-0833, 2021). A site's number counts its element's sites in the structure's order.", "The gradient at Ni1, Ni2, Ni3 and Ni4 is less sure than the known error says. In our repeats of gradients over 0.3 × 10²¹ V/m² that passed our other checks, our DFT code's and VASP's sizes differed by over a quarter at 17 of 48 sites of Ni and 12 of 44 of Ir, against 4% of all others.", "The gradients are those of the magnetic state, whose order, uneven filling of the orbitals or slight distortion can give a site a gradient or an asymmetry that the structure's symmetry forbids. Where it makes a site's atoms differ, the largest is given. An NQR line leaves out the hyperfine field of that order, which would split it.", "The remaining notes are on the crystal's structure and ground state.", "r²SCAN+U can choose the wrong magnetic order, or give one to a crystal that really has none."], "caution": "Some of these results are doubtful; see the notes after them.", "values": {"sites": {"Ni1": {"Vzz_1e21_V_per_m2": -2.48, "asymmetry": 0.02, "isotope": "61Ni", "quadrupole_coupling_size_MHz": 9.73, "highest_NQR_line_MHz": 4.87}, "Ni2": {"Vzz_1e21_V_per_m2": -3.1, "asymmetry": 0.09, "isotope": "61Ni", "quadrupole_coupling_size_MHz": 12.1, "highest_NQR_line_MHz": 6.07}, "Ni3": {"Vzz_1e21_V_per_m2": -3.51, "asymmetry": 0.17, "isotope": "61Ni", "quadrupole_coupling_size_MHz": 13.8, "highest_NQR_line_MHz": 6.91}, "Ni4": {"Vzz_1e21_V_per_m2": -4.27, "asymmetry": 0.04, "isotope": "61Ni", "quadrupole_coupling_size_MHz": 16.7, "highest_NQR_line_MHz": 8.37}, "B": {"Vzz_1e21_V_per_m2": 2.74, "asymmetry": 0.04, "Vzz_axis": "along c", "isotope": "11B", "quadrupole_coupling_size_MHz": 2.69, "highest_NQR_line_MHz": 1.35}, "O1": {"Vzz_1e21_V_per_m2": 4.97, "asymmetry": 0.52, "isotope": "17O", "quadrupole_coupling_size_MHz": 3.08, "highest_NQR_line_MHz": 0.882}, "O2": {"Vzz_1e21_V_per_m2": 4.94, "asymmetry": 0.74, "isotope": "17O", "quadrupole_coupling_size_MHz": 3.06, "highest_NQR_line_MHz": 0.843}, "O3": {"Vzz_1e21_V_per_m2": 5.39, "asymmetry": 0.85, "isotope": "17O", "quadrupole_coupling_size_MHz": 3.34, "highest_NQR_line_MHz": 0.904}, "O4": {"Vzz_1e21_V_per_m2": -6.63, "asymmetry": 0.08, "isotope": "17O", "quadrupole_coupling_size_MHz": 4.1, "highest_NQR_line_MHz": 1.23}, "O5": {"Vzz_1e21_V_per_m2": -6.59, "asymmetry": 0.18, "isotope": "17O", "quadrupole_coupling_size_MHz": 4.08, "highest_NQR_line_MHz": 1.22}}}, "structure": {"cell": {"a": 9.059, "b": 12.252, "c": 2.95}, "sites": [["Ni", "2a", 0, 0, 0], ["Ni", "2d", 0, 0.5, 0.5], ["Ni", "4g", 0.2412, 0.3859, 0], ["Ni", "4h", 0.0003, 0.2198, 0.5], ["B", "4g", 0.2242, 0.6385, 0], ["O", "4g", 0.1232, 0.1401, 0], ["O", "4g", 0.1482, 0.7358, 0], ["O", "4g", 0.149, 0.5415, 0], ["O", "4h", 0.1101, 0.3566, 0.5], ["O", "4h", 0.117, 0.9201, 0.5]], "relaxed_in": "r²SCAN+U (U = 2.4 eV on Ni)", "starting_structure": "a calculated one from the Materials Project"}, "ground_state": {"method": "r²SCAN+U", "program": "our DFT code", "energy_above_hull_meV_per_atom": 0, "magnetic_order": "ferrimagnetic"}, "notes_on_the_results": {"notes": ["By Löwdin's projections, B's p orbital along the axis of Vzz holds 0.53 electrons, and the two across it 0.64 each on average. These counts move charge from anions to cations, so they compare only between sites with like neighbours, and to about 0.03 electron. In our tests an imbalance of under 0.2 electron followed the gradient poorly.", "At Ni1, Ni2, Ni3, Ni4, O1, O2, O3, O4 and O5, a coarser mesh of k-points may change the gradient by up to a quarter, or by 0.04 × 10²¹ V/m² where it is small.", "Where the asymmetry is near 1, Vzz's sign and axis say little.", "The remaining notes are on the crystal's structure and ground state.", "The electrons with a U may settle in several states, and this is the lowest that a search found in this cell.", "The ground state's Fermi level lies about 1.1 eV below a gap of about 1.3 eV, with 4 holes between them for every 36 atoms.", "The crystal comes out as a metal with its U, which suits insulators: a U favours moments, and an order of charges or orbitals that would open a gap can be missed."]}, "run_times": {"this_property": ["Our DFT code, r²SCAN+U single point with electric field gradients, 2 runs (36 atoms, spin-polarised): 94 s (168 k-points) and 4.0 min (288 k-points) on 16 vCPUs (Intel Xeon).", "Our DFT code, r²SCAN+U single point (36 atoms, 264 k-points, spin-polarised): 4.6 min on 16 vCPUs (Intel Xeon).", "Together these used 2.7 vCPU-hours."]}}